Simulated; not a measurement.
{"formula": "Cs3Pb2Br3Cl4", "space_group": "Immm", "property": "band gap", "method": {"name": "HSE06, without phonons or spin–orbit coupling, but for the values that name the coupling", "program": "dft", "known_error": "In our tests on ten halides of Tl or Pb, HSE06 without spin–orbit coupling missed the measured gap by 0.3 eV on average, either way."}, "notes": ["The change that spin–orbit coupling makes to the gap is from HSE06 made self-consistent with it.", "If this is a halide perovskite, its gap with the coupling is far too narrow: in our tests by 0.5 eV with germanium, and in static cubic cells by 1.1 to 2.1 with tin and 1.5 with lead.", "Coordinates of k are in the reciprocal axes of the conventional cell."], "structure": {"cell": {"a": 5.622, "b": 5.856, "c": 28.817}, "sites": [["Cs", "2a", 0, 0, 0], ["Cs", "4i", 0, 0, 0.1819], ["Pb", "4i", 0, 0, 0.3952], ["Br", "2c", 0.5, 0.5, 0], ["Br", "4j", 0.5, 0, 0.0958], ["Cl", "4i", 0, 0, 0.2985], ["Cl", "4j", 0.5, 0, 0.3968]], "relaxed_in": "r²SCAN+rVV10", "starting_structure": "a calculated one from the Alexandria database"}, "values": {"band_gap_eV": 2.76, "gap_type": "direct", "valence_top_at": "zone-boundary point k = (0.5, 0.5, 0)", "conduction_bottom_at": "zone-boundary point k = (0.5, 0.5, 0)", "least_direct_gap_eV": 2.76, "band_gap_with_spin_orbit_eV": 1.83, "least_direct_gap_with_spin_orbit_eV": 1.83}, "ground_state": {"method": "r²SCAN+rVV10", "program": "dft", "energy_above_hull_meV_per_atom": 38, "band_gap_eV": 2.44, "band_gap_with_spin_orbit_eV": 1.53, "magnetic_order": "none"}, "run_times": {"this_property": ["HSE06 single point with band energies, 2 runs (12 atoms): 7 s (9 k-points, bands at 1 k-point) and 16 s (25 k-points, bands at 2 k-points) on 16 vCPUs (Intel Xeon).", "HSE06+SOC single point with band energies (12 atoms, 9 k-points, bands at 1 k-point): 30 s on 16 vCPUs (Intel Xeon).", "Together these used 14 vCPU-minutes."]}}